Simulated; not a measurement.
{"material": "amorphous Ta₈₁Bi₁₂Zr₇ oxide", "family": "optical oxide films and glasses", "design": {"base": "Ta", "second": "Bi", "second_percent": 12, "third": "Zr", "third_percent": 7, "fourth": null, "fourth_percent": 0}, "nominal_atomic_percent": {"Bi": 3.59, "O": 70.1, "Ta": 24.22, "Zr": 2.09}, "method": "The learned potential PET-MAD-S 1.6 cooled 6 melts of about 100 atoms (starting temperature 4100 to 4500 K) at 90 to 99 K/ps, with its pressure corrected to DFT's, to 45% of their starting temperature, and then to 300 K in a few ps. r²SCAN+rVV10 then relaxed each glass's atoms and volume at 0 K. Springs kept the hot anions from pairing. So fast a quench leaves more disorder than a real glass has, and the composition may really crystallise or unmix. VASP then calculated the cells in r²SCAN+rVV10 at one k-point, without spin. A cell counts as relaxed if no force is over 0.15 eV/Å. A learned potential proposes how the ions follow a strain or a field, and directions in which it slides are pinned. That can leave one cell's modulus a fifth too high. The moduli are Voigt's averages, an upper bound. Neighbours are counted within 1.32 times the cation's usual distance to its three nearest anions, and their means are over the cations. The mean bond length averages each kind of bond's median. The formation energy is from the elements' crystals and molecules, whose runs had their own cutoff and k-meshes, with no correction. The electrons' responses are plain r²SCAN's. The spectrum is of independent electrons on a finer mesh, with the empty bands raised by HSE06's shift. Tauc's line is fitted where α is 30,000 to 200,000 per cm, and no gap is given where it ends well below the cells' lowest transitions. The index is at 633 nm, from ε∞ in a finite field, with that spectrum's dispersion.", "check_against_measurements": {"summary": "Against measurements on dense films and bulk glasses of oxides and oxynitrides, this method's mean error, and its root-mean-square error in a change, were: density 1% low and 5% (45 cases); Young's modulus 18% low and 21% (29 cases); index 1% high and 3% (34 cases); dielectric constant κ 3% low and 37% (76 cases); Tauc gap 13% low and 23% (31 cases, and 1 with no value). Over amorphous materials of all sorts, they were 1% high and 2% for 50 bond lengths, and 1% high and 13% for 53 coordination numbers. No formation energy or thermal conductivity was compared.", "properties": {"density": {"bar": "met", "least_change_taken_as_resolved": "12%"}, "Young's modulus": {"bar": "missed, with an error in a change of 21% (23% among films), against a bar of 11% and 64% for predicting no change", "least_change_taken_as_resolved": "26%"}, "refractive index": {"bar": "missed, with an error in a change of 4.1% among films, against a bar of 3.5% and 19% for predicting no change", "least_change_taken_as_resolved": "7%"}, "dielectric constant κ": {"bar": "missed, with an error in a change of 37% (45% among films), against a bar of 15% and 90% for predicting no change", "least_change_taken_as_resolved": "57%"}, "Tauc gap": {"bar": "missed, with an error in a change of 23%, against a bar of 9% and 39% for predicting no change", "least_change_taken_as_resolved": "26%"}, "mean bond length": {"bar": "missed, with an error in a change of 2.7% among films, against a bar of 2% and 22% for predicting no change", "least_change_taken_as_resolved": "4%"}, "mean coordination number": {"bar": "missed, with an error in a change of 13% (15% among films), against a bar of 10% and 69% for predicting no change", "least_change_taken_as_resolved": "17%"}}}, "density_g_per_cm3": {"mean": 7.634, "standard_error": 0.104, "cells": 6}, "youngs_modulus_gpa": {"mean": 86.715, "standard_error": 2.938, "cells": 6}, "refractive_index": {"mean": 2.166, "standard_error": 0.016, "cells": 4}, "static_dielectric_constant": {"mean": 21.956, "standard_error": 1.627, "cells": 4}, "tauc_gap_ev": {"mean": 4.488, "standard_error": 0.018, "cells": 4}, "mean_coordination": {"mean": 5.817, "standard_error": 0.033, "cells": 6}, "mean_bond_length_angstrom": {"mean": 2.02, "standard_error": 0.005, "cells": 6}, "formation_energy_ev_per_atom": {"mean": -2.914, "standard_error": 0.011, "cells": 6}, "reuss_lower_bound_on_youngs_modulus_gpa": 75.558, "neighbours": {"Bi": {"O": {"number": 5.727, "median_distance_angstrom": 2.328}}, "O": {"Bi": {"number": 0.299, "median_distance_angstrom": 2.328}, "Ta": {"number": 2.002, "median_distance_angstrom": 1.966}, "Zr": {"number": 0.18, "median_distance_angstrom": 2.11}}, "Ta": {"O": {"number": 5.788, "median_distance_angstrom": 1.966}}, "Zr": {"O": {"number": 6.333, "median_distance_angstrom": 2.11}}}, "spectrum": {"note": "Near and below the gap it includes the defect states that so fast a quench leaves.", "photon_energy_ev": [3.5, 4.0, 4.5, 5.0, 5.5, 6.0, 6.5, 7.0, 7.5], "epsilon_2": [0.0, 0.0, 0.071, 0.74, 2.616, 4.799, 5.964, 6.222, 5.991]}, "notes_on_the_results": {"remarks": ["HSE06's highest filled and lowest empty levels at Γ, which may be a defect's, lie 4.62, 4.36, 4.54, 4.09 eV apart in the cells. It puts the six levels on each side of the gap 0.99 eV further apart, on average, than r²SCAN does.", "Tauc's line is fitted to the cells' mean r²SCAN spectrum of independent electrons, raised by that much, where α is 30,000 to 200,000 cm⁻¹. α first reaches 10,000 cm⁻¹ at 4.65 eV and 100,000 cm⁻¹ at 5.15 eV.", "The cells' own indices are 2.195, 2.181, 2.166, 2.119, and those cells' mean density is 7.744 g/cm³."]}, "run_times": ["melt and quench on the learned potential PET-MAD-S 1.6 (with VASP's single points, to correct its pressure), 6 runs (100 to 101 atoms): 6,438 to 7,139 s each on 4 vCPUs (AMD EPYC).", "r²SCAN+rVV10 relaxation in VASP, 6 runs (100 to 101 atoms): 887 to 2,314 s each on 16 vCPUs (AMD EPYC, Intel Xeon).", "r²SCAN response to a field in VASP, 4 runs (100 to 101 atoms): 1,849 to 3,669 s each on 16 vCPUs (AMD EPYC).", "r²SCAN+rVV10 force constants in VASP, 4 runs (100 to 101 atoms): 506 to 1,088 s each on 16 vCPUs (AMD EPYC, Intel Xeon).", "r²SCAN+rVV10 elastic constants in VASP, 6 runs (100 to 101 atoms): 853 to 2,043 s each on 16 vCPUs (AMD EPYC, Intel Xeon).", "HSE06 levels in VASP, 4 runs (100 to 101 atoms): 364 to 469 s each on 16 vCPUs (AMD EPYC, Intel Xeon).", "r²SCAN optical spectrum in VASP, 4 runs (100 to 101 atoms): 883 to 1,044 s each on 16 vCPUs (AMD EPYC).", "r²SCAN response to a field in VASP (again, by damped steps, as the Born charges had missed their sum rule), 2 runs (100 atoms): 2,711 to 4,376 s each on 16 vCPUs (AMD EPYC, Intel Xeon)."]}